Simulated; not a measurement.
{"formula": "Rb3Ce2TmS6", "space_group": "C2/m", "property": "relaxed structure and formation energy", "method": {"name": "r²SCAN+rVV10", "program": "our DFT code", "known_error": "On compounds with a large volume per atom in our tests, it missed measured formation enthalpies by 0.06 eV per atom and volumes by 1.7% on average. Its competing phases and elements may have used any of our builds. Put on one zero, their energies agreed within 0.13 meV per atom in nine of ten, but about one magnetic run in fifty ended in another state."}, "notes": ["A learned potential took the relaxation's first steps, and DFT finished it. No distortion of lower symmetry was looked for, except any that an order of spins or orbitals brings, so the crystal may be unstable against one.", "The hull is built from a list of measured and predicted phases of these elements, in the same method. Most of those were relaxed by a learned potential and then loosely by DFT, which in a few left the potential's cell as it was.", "A label such as Rb1 counts that element's sites, in the structure's order.", "The formation energy is relative to bcc Rb, fcc Ce, hcp Tm (taken without spin, though weak 5d moments would lower that metal by about 25 meV per atom in r²SCAN with 4f frozen) and orthorhombic S₈.", "Our list of phases has no other structure of this formula, so none was compared.", "Tm is calculated as trivalent, with its 4f electrons held in the core, so their moment and levels are left out. Its PAW file is pslibrary's, regenerated with an added f projector that was set by agreement with VASP.", "Holding 4f in the core leaves false steps in formation energy from one lanthanide to the next. The energy above the hull mostly cancels these steps. r²SCAN leaves the 4f electron of trivalent Ce at the Fermi level, which can make an insulator a metal. A partly filled 4f shell has several states in r²SCAN, and a calculation can end in one that is up to 0.1 eV per atom above the lowest. A frozen 4f shell overstates the lanthanides' contraction. In our r²SCAN tests against measured cells, insulators' volumes were typically 2% too large with Pr or Nd and 1 to 2% too small with Dy to Tm, against 0.5% too large with Y, La or Lu. Tm's empty 4f level may really lie below the conduction band, and narrow the gap.", "Its gap is called direct or indirect in the zone of the magnetic cell, which is twice as large as the crystal's primitive cell and folds its bands.", "r²SCAN+rVV10 can choose the wrong magnetic order, or give one to a crystal that really has none.", "The moment on Ce is the spin alone, without the orbital moment, which opposes the spin and is usually larger."], "caution": "Some of these results are doubtful; see the notes after them.", "structure": {"cell": {"a": 7.196, "b": 12.463, "c": 7.972, "beta": 107.52}, "sites": [["Rb", "2a", 0, 0, 0], ["Rb", "4g", 0, 0.3314, 0], ["Ce", "4h", 0, 0.1665, 0.5], ["Tm", "2d", 0, 0.5, 0.5], ["S", "4i", 0.246, 0, 0.6967], ["S", "8j", 0.2252, 0.3401, 0.696]], "relaxed_in": "r²SCAN+rVV10", "before_relaxation": {"source": "a calculated one from the Alexandria database", "space_group": "C2/m", "cell": {"a": 7.237, "b": 12.534, "c": 8.044, "beta": 107.46}, "sites": [["Rb", "2a", 0, 0, 0], ["Rb", "4g", 0, 0.3325, 0], ["Ce", "4h", 0, 0.1666, 0.5], ["Tm", "2d", 0, 0.5, 0.5], ["S", "4i", 0.2427, 0, 0.6937], ["S", "8j", 0.2255, 0.339, 0.6935]]}}, "values": {"formation_energy_eV_per_atom": -2.138, "energy_above_hull_meV_per_atom": 8, "band_gap_eV": 0.87, "gap_is_direct": true, "least_direct_gap_eV": 0.87, "density_g_per_cm3": 4.37, "volume_Å3_per_atom": 28.41, "magnetic_order_without_the_4f_moments_of_Tm": "antiferromagnetic", "kind_of_order_is_decided_in_this_method": true, "net_moment_without_the_4f_moments_of_Tm_μB_per_formula_unit": 0.0, "dimensions_of_bonding": 3, "is_polar": false, "nearest_neighbours_Å": {"Tm–S": 2.74, "Ce–S": 2.87, "Rb–S": 3.3}, "neighbours": {"Rb1": "6 S (4 at 3.30 and 2 at 3.40 Å) [RbS₆ octahedron, angles 74 to 106°]", "Rb2": "6 S (2 at 3.30, 2 at 3.31 and 2 at 3.39 Å) [RbS₆ octahedron, angles 74 to 104°]", "Ce": "6 S at 2.87 Å [CeS₆ octahedron, angles 82 to 95°]", "Tm": "6 S at 2.74 Å [TmS₆ octahedron, angles 87 to 93°]", "S1": "1 Tm at 2.74 Å, 2 Ce at 2.87 Å and 3 Rb (2 at 3.31 and 1 at 3.40 Å)", "S2": "1 Tm at 2.74 Å, 2 Ce at 2.87 Å and 3 Rb (2 at 3.30 and 1 at 3.39 Å)"}, "lowest_mixture_of_other_formulas": [{"formula": "RbCeS2", "space_group": "R-3m", "share_of_atoms": 0.667, "formation_energy_eV_per_atom": -2.128, "structure_is_from": "the Materials Project"}, {"formula": "RbTmS2", "space_group": "R-3m", "share_of_atoms": 0.333, "formation_energy_eV_per_atom": -2.182, "structure_is_from": "the Materials Project"}], "energy_above_that_mixture_meV_per_atom": 8}, "notes_on_the_results": {"notes": ["Through its 6 S, Ce shares edges with 3 Ce and 3 Tm. Through its 6 S, Tm shares edges with 6 Ce. That count leaves out Rb.", "Beside the open 4f shell of trivalent Ce, the gap in r²SCAN+rVV10 usually opens at the 4f levels, and one of this size was typically a third of HSE06's in our tests."]}, "run_times": {"relaxation_and_ground_state": ["The learned potential PET-OMat, first guess at the structure, which DFT may not use (12 atoms): 7 s on 4 vCPUs (AMD EPYC).", "Our DFT code, r²SCAN+rVV10 single point (12 atoms, 30 k-points, spin-polarised): 49 s on 4 vCPUs (AMD EPYC).", "Our DFT code, r²SCAN+rVV10 single point, 11 runs (spin-polarised): from 14 s (12 atoms, 63 k-points, light settings) to 43 s (12 atoms, 162 k-points) on 16 vCPUs (AMD EPYC), summing to 4.8 min.", "Our DFT code, r²SCAN+rVV10 relaxation (12 atoms, 63 k-points, spin-polarised, 5 steps): 55 s on 16 vCPUs (AMD EPYC).", "Our DFT code, r²SCAN+rVV10 single point (12 atoms, 63 k-points, light settings): 6 s on 4 vCPUs (AMD EPYC).", "Our DFT code, r²SCAN+rVV10 single point, 6 runs (24 atoms, spin-polarised): from 9 s (32 k-points, light settings) to 26 s (81 k-points) on 16 vCPUs (AMD EPYC), summing to 1.8 min.", "Our DFT code, r²SCAN+rVV10 single point with band energies, 2 runs (24 atoms, 81 k-points, spin-polarised): 31 s (bands at 18 k-points) and 53 s (bands at 79 k-points) on 16 vCPUs (AMD EPYC).", "Together these used 2.4 vCPU-hours."]}}